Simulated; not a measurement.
{"material": "amorphous Ta₀.₆Ti₀.₄O₂.₃ on monolayer MoTe₂", "family": "amorphous insulators on monolayer channels", "design": {"channel": "MoTe2", "host": "Ta", "guest": "Ti", "share": 0.4, "nitrogen": 0}, "what": "one cell of amorphous Ta₀.₆Ti₀.₄O₂.₃", "formula": "Ta18Ti12O69", "method": "Quenched from the melt with the learned potential PET-MAD, which also gave the vibrations, and relaxed with its cell in r²SCAN (our DFT code). The gap with vibrations is from one snapshot, so its difference from the gap at rest is noisy. A gap is at Γ. It passes over one filled level for every 20 anions, and up to as many empty ones that are spread over fewer than ten atoms. The optical permittivity is from r²SCAN in VASP.", "check_against_measurements": {"summary": "This method failed its check, against 20 barriers for holes by photoemission on MoS₂ and WS₂ of one or more layers. A change of insulator was 1.31 eV off (root mean square), where 0.5 was allowed and predicting no change gives 1.28. The values were 1.0 eV off, and the worst, one each of TiO₂ and ZnO, 2.5 eV. Three changes of channel on silica were 0.95 eV off, against 0.57. Six conduction edges by internal photoemission were from 0.4 eV too low to 1.4 eV too high. These figures are from before hydrogen was tethered to the anions in the melt. The channel's gap, which the barrier for electrons subtracts, is unchecked, as are the density, the permittivity and the bonds.", "properties": {}}, "caveats": ["By our own rule, a cell is partly crystallised if its cations' strongest Bragg peak is over half a perfect crystal's. Glassy ones have 0.15 to 0.4 of it, and some lie between.", "The hybrid's gaps of these glasses can miss those of real films by about 2 eV either way. Silica's is 9.9 eV against a measured 8.9 (Afanas'ev and Stesmans, 2000)."], "quench_ps": 14.4, "partly_crystallised": false, "density_g_cm3": 5.398, "optical_permittivity_zz": 3.938, "gap_ev": {"r2scan": 3.696, "hse06": 4.888, "dielectric_dependent_pbe0": 5.695, "dielectric_dependent_pbe0_with_vibrations": 5.433}, "cations": {"Ta": {"anions_around": 5.444, "median_bond_angstrom": 1.949}, "Ti": {"anions_around": 5.0, "median_bond_angstrom": 1.874}}, "largest_force_left_ev_angstrom": 0.034, "structure_from_learned_potential": {"lattice_angstrom": [[11.477, 0.0, 0.0], [0.0, 11.477, 0.0], [0.0, 0.0, 11.477]], "sites_fractional": [["O", 0.2039, 0.2811, 0.8959], ["Ti", 0.8602, 0.7688, 0.8399], ["O", 0.1034, 0.4501, 0.748], ["O", 0.505, 0.0805, 0.9456], ["Ti", 0.289, 0.6311, 0.1757], ["O", 0.2387, 0.9229, 0.2653], ["O", 0.3843, 0.7457, 0.2033], ["Ti", 0.0633, 0.9643, 0.9753], ["O", 0.5605, 0.8569, 0.296], ["O", 0.3515, 0.4349, 0.787], ["Ta", 0.8278, 0.6335, 0.5125], ["O", 0.8958, 0.8672, 0.9586], ["O", 0.989, 0.3583, 0.9049], ["O", 0.4907, 0.0637, 0.2768], ["O", 0.0931, 0.9305, 0.5734], ["Ta", 0.3285, 0.7086, 0.87], ["Ta", 0.6531, 0.7117, 0.2695], ["Ta", 0.1126, 0.6323, 0.4117], ["O", 0.5486, 0.9625, 0.73], ["Ta", 0.4269, 0.0111, 0.818], ["O", 0.093, 0.9177, 0.8256], ["O", 0.0799, 0.2868, 0.1168], ["O", 0.4868, 0.7563, 0.6281], ["Ta", 0.0973, 0.2711, 0.7713], ["O", 0.1419, 0.7037, 0.2358], ["O", 0.8083, 0.2439, 0.0228], ["O", 0.279, 0.6396, 0.0098], ["O", 0.7576, 0.9876, 0.2535], ["O", 0.7133, 0.5676, 0.2113], ["O", 0.6079, 0.9542, 0.4961], ["O", 0.1381, 0.1221, 0.695], ["O", 0.4104, 0.961, 0.1039], ["Ta", 0.9336, 0.3395, 0.0643], ["O", 0.2612, 0.5645, 0.3444], ["O", 0.3753, 0.908, 0.4378], ["O", 0.904, 0.8492, 0.713], ["O", 0.2984, 0.1647, 0.1879], ["O", 0.7083, 0.7319, 0.831], ["O", 0.9107, 0.4979, 0.0924], ["O", 0.7617, 0.7362, 0.3794], ["Ti", 0.2111, 0.2142, 0.0621], ["Ta", 0.8572, 0.4913, 0.2585], ["Ta", 0.2568, 0.4868, 0.6551], ["O", 0.4361, 0.1914, 0.5446], ["O", 0.6596, 0.161, 0.4097], ["O", 0.2272, 0.0937, 0.4756], ["Ti", 0.6009, 0.6744, 0.7265], ["O", 0.373, 0.1678, 0.7742], ["Ta", 0.9362, 0.4846, 0.7824], ["Ti", 0.3856, 0.3034, 0.8655], ["O", 0.9415, 0.3061, 0.6946], ["O", 0.9729, 0.7024, 0.4807], ["O", 0.2603, 0.6397, 0.7376], ["O", 0.9766, 0.1256, 0.8333], ["O", 0.5302, 0.6292, 0.364], ["O", 0.8755, 0.0705, 0.6391], ["O", 0.7841, 0.433, 0.8283], ["Ti", 0.854, 0.1803, 0.7452], ["Ta", 0.4743, 0.9055, 0.5725], ["O", 0.5919, 0.5191, 0.7229], ["O", 0.3429, 0.876, 0.8673], ["O", 0.5428, 0.3299, 0.8778], ["Ta", 0.1917, 0.9311, 0.4334], ["O", 0.9769, 0.9903, 0.1215], ["O", 0.4791, 0.6755, 0.8544], ["O", 0.374, 0.2577, 0.0212], ["O", 0.6511, 0.3161, 0.6166], ["Ta", 0.8149, 0.9109, 0.1151], ["O", 0.1985, 0.7663, 0.4598], ["O", 0.1426, 0.5351, 0.5384], ["O", 0.3696, 0.4884, 0.5334], ["O", 0.8677, 0.3347, 0.2327], ["O", 0.9194, 0.789, 0.1904], ["O", 0.1374, 0.8508, 0.0494], ["Ti", 0.4017, 0.9017, 0.2498], ["O", 0.3453, 0.9922, 0.6529], ["Ta", 0.0101, 0.9803, 0.6977], ["O", 0.2219, 0.3084, 0.6455], ["Ti", 0.6789, 0.1612, 0.9809], ["O", 0.9447, 0.6297, 0.8534], ["O", 0.1723, 0.0789, 0.9983], ["O", 0.7335, 0.0197, 0.0134], ["O", 0.7088, 0.6919, 0.6052], ["O", 0.3976, 0.5083, 0.2002], ["Ti", 0.2823, 0.1498, 0.6076], ["Ta", 0.4459, 0.1238, 0.1184], ["Ti", 0.63, 0.0098, 0.3434], ["Ta", 0.567, 0.2628, 0.4888], ["O", 0.7926, 0.5048, 0.4193], ["Ta", 0.0673, 0.8538, 0.2039], ["O", 0.7004, 0.7914, 0.1278], ["O", 0.5932, 0.1986, 0.1131], ["O", 0.5125, 0.3715, 0.3786], ["O", 0.0024, 0.5406, 0.3173], ["O", 0.0469, 0.9291, 0.3517], ["Ta", 0.422, 0.5111, 0.3647], ["O", 0.8929, 0.5389, 0.6357], ["Ti", 0.6484, 0.3788, 0.77], ["O", 0.7114, 0.1963, 0.8156]]}, "structure_after_r2scan": {"lattice_angstrom": [[11.413, -0.113, 0.024], [-0.113, 11.544, 0.018], [0.024, 0.018, 11.526]], "sites_fractional": [["O", 0.1994, 0.2796, 0.8949], ["Ti", 0.8623, 0.7677, 0.841], ["O", 0.1037, 0.4494, 0.7475], ["O", 0.5025, 0.0798, 0.9444], ["Ti", 0.2905, 0.6301, 0.1772], ["O", 0.2416, 0.9204, 0.269], ["O", 0.3874, 0.7449, 0.2057], ["Ti", 0.0662, 0.958, 0.9791], ["O", 0.5632, 0.86, 0.2978], ["O", 0.3501, 0.4342, 0.787], ["Ta", 0.8266, 0.6308, 0.5113], ["O", 0.8976, 0.8648, 0.9618], ["O", 0.9869, 0.3633, 0.9052], ["O", 0.491, 0.0631, 0.2741], ["O", 0.0941, 0.9295, 0.5761], ["Ta", 0.3288, 0.707, 0.8711], ["Ta", 0.6507, 0.7123, 0.2711], ["Ta", 0.1131, 0.629, 0.4128], ["O", 0.5487, 0.9648, 0.7308], ["Ta", 0.424, 0.0107, 0.8162], ["O", 0.0899, 0.9229, 0.8265], ["O", 0.0775, 0.2851, 0.1155], ["O", 0.4896, 0.7588, 0.6288], ["Ta", 0.0952, 0.2715, 0.7696], ["O", 0.1423, 0.7033, 0.2382], ["O", 0.8104, 0.242, 0.0207], ["O", 0.2799, 0.6392, 0.0119], ["O", 0.76, 0.9899, 0.2521], ["O", 0.7105, 0.5706, 0.212], ["O", 0.6115, 0.9587, 0.4959], ["O", 0.1366, 0.1234, 0.6919], ["O", 0.4092, 0.9594, 0.1043], ["Ta", 0.9334, 0.3412, 0.0643], ["O", 0.2603, 0.5637, 0.3444], ["O", 0.3776, 0.9075, 0.4403], ["O", 0.9016, 0.8505, 0.7147], ["O", 0.2973, 0.1637, 0.186], ["O", 0.7099, 0.7295, 0.8326], ["O", 0.9126, 0.4999, 0.0929], ["O", 0.7599, 0.7354, 0.3803], ["Ti", 0.2094, 0.2125, 0.0614], ["Ta", 0.8545, 0.4931, 0.256], ["Ta", 0.2571, 0.487, 0.6561], ["O", 0.4383, 0.1959, 0.5457], ["O", 0.659, 0.165, 0.4065], ["O", 0.2301, 0.0916, 0.4756], ["Ti", 0.6016, 0.6755, 0.7263], ["O", 0.3696, 0.1669, 0.7741], ["Ta", 0.9363, 0.4853, 0.781], ["Ti", 0.3834, 0.3018, 0.8634], ["O", 0.9397, 0.3083, 0.6938], ["O", 0.9724, 0.7005, 0.4789], ["O", 0.2614, 0.6377, 0.7385], ["O", 0.9747, 0.1326, 0.8295], ["O", 0.5285, 0.6327, 0.3694], ["O", 0.8756, 0.0699, 0.6378], ["O", 0.7829, 0.4332, 0.8296], ["Ti", 0.8507, 0.1812, 0.7415], ["Ta", 0.4785, 0.9076, 0.5741], ["O", 0.5893, 0.5203, 0.7205], ["O", 0.3408, 0.8737, 0.865], ["O", 0.5415, 0.3289, 0.8718], ["Ta", 0.1943, 0.9279, 0.4366], ["O", 0.9815, 0.9873, 0.1244], ["O", 0.4799, 0.676, 0.8549], ["O", 0.3725, 0.2554, 0.0187], ["O", 0.6562, 0.3177, 0.6156], ["Ta", 0.816, 0.9107, 0.1157], ["O", 0.1985, 0.764, 0.4622], ["O", 0.1414, 0.5343, 0.54], ["O", 0.3697, 0.4911, 0.5338], ["O", 0.8597, 0.3377, 0.2303], ["O", 0.9181, 0.7877, 0.193], ["O", 0.1397, 0.847, 0.0523], ["Ti", 0.4044, 0.9013, 0.2512], ["O", 0.3472, 0.9937, 0.6513], ["Ta", 0.0088, 0.9826, 0.6969], ["O", 0.2216, 0.3089, 0.6434], ["Ti", 0.6805, 0.1567, 0.9793], ["O", 0.947, 0.6305, 0.85], ["O", 0.1748, 0.0769, 0.9975], ["O", 0.7354, 0.017, 0.0132], ["O", 0.7108, 0.6919, 0.6061], ["O", 0.3985, 0.5102, 0.202], ["Ti", 0.2827, 0.1504, 0.607], ["Ta", 0.4446, 0.1219, 0.1154], ["Ti", 0.6321, 0.0132, 0.3421], ["Ta", 0.5703, 0.2667, 0.4873], ["O", 0.7878, 0.5039, 0.4181], ["Ta", 0.0678, 0.8509, 0.2078], ["O", 0.6988, 0.7936, 0.129], ["O", 0.593, 0.1976, 0.1092], ["O", 0.5146, 0.376, 0.3799], ["O", 0.0015, 0.5369, 0.3187], ["O", 0.049, 0.9266, 0.3543], ["Ta", 0.4218, 0.512, 0.3668], ["O", 0.8898, 0.5368, 0.6348], ["Ti", 0.6471, 0.3827, 0.7663], ["O", 0.7098, 0.1916, 0.816]]}, "run_times": ["r²SCAN and HSE06 on the channel in our DFT code, 2 runs (3 to 12 atoms): 17 to 235 s each on 16 vCPUs (AMD EPYC, Intel Xeon).", "melt, quench and vibrations of the glass with PET-MAD, 6 runs (99 atoms): 1,526 to 2,087 s each on 4 vCPUs (AMD EPYC).", "r²SCAN relaxation of the glass in our DFT code, 6 runs (99 atoms): 142 to 1,364 s each on 16 vCPUs (AMD EPYC, Intel Xeon).", "levels of the glass in our DFT code, once with HSE06 and twice with dielectric-dependent PBE0, 6 runs (99 atoms): 264 to 452 s each on 16 vCPUs (AMD EPYC, Intel Xeon).", "melt and quench of the film with PET-MAD, 16 runs (144 atoms): 1,067 to 2,737 s each on 4 vCPUs (AMD EPYC, Intel Xeon).", "relaxation of the sheet on the film with PET-MAD and D3, 16 runs (180 atoms): 475 to 878 s each on 4 vCPUs (AMD EPYC).", "r²SCAN+rVV10 relaxation of the stack in our DFT code, 16 runs (180 atoms): 129 to 225 s each on 16 vCPUs (AMD EPYC, Intel Xeon)."]}